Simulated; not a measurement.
{"formula": "Ba2ScHO3", "space_group": "I4mm", "property": "effective masses", "method": {"name": "r²SCAN without spin–orbit coupling or phonons, as the bare bands' conductivity masses, averaged over each edge's carriers at 300 K", "program": "The DFT code and BoltzTraP2 26.3.1", "known_error": "In our tests against HSE06 with spin–orbit coupling, r²SCAN's mean masses were 8% off for the electrons of 12 semiconductors and 13% off for the holes of nine, which were mostly too light."}, "notes": ["A carrier's mass is the harmonic mean over directions.", "The distance to the next band is the least at one k-point, among the states within 0.1 eV of the edge.", "Coordinates of k are in the reciprocal axes of the conventional cell.", "The remaining notes are on the crystal's structure and ground state.", "The gap in r²SCAN is typically 20 to 30% too narrow, by our tests."], "caution": "The crystal's structure or ground state is in some doubt; see the notes after the results.", "structure": {"cell": {"a": 4.154, "c": 13.579}, "sites": [["Ba", "2a", 0, 0, 0], ["Ba", "2a", 0, 0, 0.2732], ["Sc", "2a", 0, 0, 0.6243], ["O", "2a", 0, 0, 0.4756], ["O", "4b", 0, 0.5, 0.1433], ["H", "2a", 0, 0, 0.7999]], "relaxed_in": "r²SCAN", "starting_structure": "a calculated one, made by putting other elements into a structure from the Materials Project or the Crystallography Open Database and relaxing it with the learned potential PET-OMat"}, "values": {"electron_mass_mₑ": 0.71, "electron_masses_by_direction_mₑ": {"in the ab plane": 0.71, "along c": 0.73}, "electron_density_of_states_mass_mₑ": 0.69, "effective_density_of_conduction_states_at_300_K_per_cm3": 1.4e+19, "conduction_bottom_at": "zone-boundary point k = (0, 0, 1)", "distance_to_the_next_conduction_band_eV": 0.35, "hole_mass_mₑ": 2.7, "hole_masses_by_direction_mₑ": {"in the ab plane": 2.1, "along c": 8.2}, "hole_density_of_states_mass_mₑ": 9.9, "effective_density_of_valence_states_at_300_K_per_cm3": 7.8e+20, "valence_top_at": "near k = (0.23, 0, 0.02)", "distance_to_the_next_valence_band_eV": 0.17}, "ground_state": {"method": "r²SCAN", "program": "dft", "energy_above_hull_meV_per_atom": 12, "magnetic_order": "none"}, "notes_on_the_results": {"notes": ["The remaining notes are on the crystal's structure and ground state.", "The crystal lies 12 meV per atom above another structure of this formula, one built by analogy with a form of Ba₂ScO₃F, in space group P4/nmm."]}, "run_times": {"this_property": ["r²SCAN single point with band energies, 5 runs (7 atoms, 72 k-points): from 5 s (bands at 1 k-point) to 14 s (bands at 269 k-points) on 4 vCPUs (AMD EPYC), summing to 46 s.", "r²SCAN single point with band energies, 2 runs (7 atoms, 72 k-points, bands at 320 k-points): 8 to 9 s each on 16 vCPUs (AMD EPYC).", "BoltzTraP2, band interpolation and Boltzmann transport (7 atoms, 5 bands, 535 irreducible k-points): 29 s on 4 vCPUs (AMD EPYC).", "Together these used 9.5 vCPU-minutes."]}}